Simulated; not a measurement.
{"formula": "Fe2B2O5", "space_group": "P-1", "property": "relaxed structure and ground state", "method": {"name": "rVV10", "program": "VASP 6.6.1", "in_general": "The crystal is relaxed with density functional theory in VASP, a plane-wave PAW code, using rVV10, a nonlocal van der Waals functional, with spin. DFT starts from a learned potential's guess (PET-MAD or PET-OMat) where that lies near the starting structure, and from the starting structure too where the guess goes far. A few collinear magnetic orders are tried wherever a moment survives, and the relaxation keeps the starting symmetry unless such an order lowers it. All this is at 0 K, for perfectly ordered crystals, without zero-point energy, spin–orbit coupling or a Hubbard U. VASP gives the energies, forces and stresses, and our own optimiser moves the atoms and the cell, with the stress corrected for the finite cutoff.", "caveats": ["This functional's exchange is a GGA's, which makes a magnetic insulator's gap far too narrow, or closes it. In our test rev-vdW-DF2 gave NiCl₂ 1.0 eV, where HSE06 gave 4.2."]}, "notes": ["This functional's exchange is a GGA's, which makes a magnetic insulator's gap far too narrow, or closes it. In our test rev-vdW-DF2 gave NiCl₂ 1.0 eV, where HSE06 gave 4.2."], "structure": {"cell": {"a": 3.164, "b": 6.492, "c": 8.95, "alpha": 102.74, "beta": 87.99, "gamma": 94.72}, "sites": [["Fe", "2i", 0.1962, 0.367, 0.1146], ["Fe", "2i", 0.2121, 0.7853, 0.6704], ["B", "2i", 0.324, 0.3091, 0.6339], ["B", "2i", 0.3504, 0.8687, 0.1663], ["O", "2i", 0.2648, 0.0731, 0.1661], ["O", "2i", 0.25, 0.2718, 0.4825], ["O", "2i", 0.2962, 0.5042, 0.7331], ["O", "2i", 0.2676, 0.6923, 0.0535], ["O", "2i", 0.4475, 0.1413, 0.696]], "relaxed_in": "rVV10", "starting_structure": "a calculated one from the Materials Project", "before_relaxation": {"space_group": "P-1", "cell": {"a": 3.212, "b": 6.18, "c": 9.302, "alpha": 104.31, "beta": 90.26, "gamma": 91.57}, "sites": [["Fe", "2i", 0.241, 0.363, 0.1009], ["Fe", "2i", 0.2489, 0.7955, 0.6412], ["B", "2i", 0.3022, 0.3229, 0.6447], ["B", "2i", 0.3427, 0.8731, 0.1682], ["O", "2i", 0.2337, 0.0867, 0.178], ["O", "2i", 0.2376, 0.2768, 0.4969], ["O", "2i", 0.2536, 0.527, 0.7396], ["O", "2i", 0.2562, 0.6892, 0.0566], ["O", "2i", 0.4327, 0.1441, 0.703]]}}, "values": {"volume_Å3_per_atom": 9.93, "density_g_per_cm3": 3.96, "formation_energy_eV_per_atom": -1.838, "band_gap_eV": 0.22, "least_direct_gap_eV": 0.42, "magnetic_order": "antiferromagnetic", "net_spin_moment_μB_per_formula_unit": 0.0, "largest_atomic_spin_moment_μB": 3.36}, "notes_on_the_results": {"notes": ["Relaxed Fe₂B₂O₅: space group P-1, 18 atoms in the primitive cell, 9.93 Å³ per atom, 3.96 g/cm³", "Neighbours: Fe1 and Fe2 have 6 O at 1.99 to 2.33 Å and 1 Fe at 2.61 Å [FeO₆ octahedron, uneven bonds, angles 61 to 108°]. B1 and B2 have 3 O at 1.35 to 1.43 Å. O1, O3 and O4 have 1 B at 1.36 to 1.38 Å and 3 Fe at 2.06 to 2.29 Å. O2 has 1 B at 1.35 Å and 2 Fe at 1.99 and 2.15 Å. O5 has 2 B at 1.41 and 1.43 Å (134° apart) and 1 Fe at 2.33 Å.", "Formation energy: −1.838 eV per atom, from ferromagnetic bcc Fe (space group Im-3m), α-rhombohedral B (space group R-3m) and O₂ molecules.", "Magnetism: antiferromagnetic, with no net moment. Spins are parallel out to 3.41 Å, and opposed in all of the Fe2–Fe2 pairs at 4.39 Å and in all at 4.70 Å. The spins form alternating (011) layers, 4.7 Å apart. The moments within atomic spheres, whose radii are about 0.4 of each atom's shortest bond and so grow with it, are Fe1 ±3.36, Fe2 ±3.32, O1 ±0.10, O2 ±0.08, O3 ±0.11, O4 ±0.08 μB.", "This is the lowest state found from 35 collinear starts. On the structure relaxed from parallel spins, rougher runs with fewer k-points give the states these energies in meV per Fe, by the share of pairs that are opposed: this order (none of Fe1–Fe2 at 2.61 Å, none of Fe1–Fe1 at 3.29 Å, all of Fe2–Fe2 at 4.39 Å and none at 4.79 Å), −12.4; none of Fe1–Fe2 at 2.61 Å, all of Fe1–Fe1 at 3.29 Å, all of Fe2–Fe2 at 4.39 Å and none at 4.79 Å, −9.5; none of Fe1–Fe2 at 2.61 Å, all of Fe1–Fe1 at 3.29 Å, all of Fe2–Fe2 at 4.39 Å and all at 4.79 Å, −7.8; parallel, 0; all of Fe1–Fe2 at 2.61 Å, none of Fe1–Fe1 at 3.29 Å, none of Fe2–Fe2 at 4.39 Å and none at 4.79 Å, +235. With the full k-points, and relaxed only where that promised a gain, this state lies 12.5 meV per Fe below parallel spins. Relaxing this order promised next to no gain, so its structure is the one to which the parallel start relaxed. The list leaves out further states, from −7.3 up.", "Band gap (rVV10): 0.22 eV, indirect. The least direct gap is 0.42 eV. That is in the zone of the magnetic cell, which is twice as large as the crystal's primitive cell and folds its bands."]}, "run_times": {"this_calculation": ["The learned potential PET-OMat, first guess at the structure, which DFT may not use (18 atoms): 10 s on 4 vCPUs (AMD EPYC).", "VASP, rVV10 single point, 45 runs: from 77 s (18 atoms, 60 k-points, light settings) to 2.1 h (36 atoms, 32 k-points, spin-polarised, light settings) on 32 vCPUs, summing to 12 h.", "The learned potential PET-OMat, finite-difference Hessian to precondition DFT's relaxation, 4 runs (18 atoms): 10 to 13 s each on 4 vCPUs (AMD EPYC), summing to 44 s.", "VASP, rVV10 relaxation, 4 runs (18 atoms): from 4.3 min (80 k-points, 3 steps) to 68 min (120 k-points, spin-polarised, 17 steps) on 32 vCPUs, summing to 97 min.", "VASP, rVV10 single point with band energies (36 atoms, 60 k-points, bands at 264 k-points, spin-polarised): 1.8 h on 32 vCPUs (AMD EPYC).", "Together these used 488 vCPU-hours."]}}